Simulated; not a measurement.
{"formula": "BeO", "space_group": "P6_3mc", "property": "relaxed structure and formation energy", "method": {"name": "r²SCAN", "program": "dft", "known_error": "On oxides and halides in our tests, it missed measured formation enthalpies by 0.07 eV per atom and volumes by 1% on average. Its competing phases and elements may have used one too. Put on one zero, their energies agreed within 0.13 meV per atom in nine of ten, but about one magnetic run in fifty ended in another state."}, "notes": ["A learned potential took the relaxation's first steps, and DFT finished it. No distortion of lower symmetry was looked for, except any that an order of spins or orbitals brings, so the crystal may be unstable against one.", "The hull is built from a list of measured and predicted phases of these elements, in the same method. Most of those were relaxed by a learned potential and then loosely by DFT, which in a few left the potential's cell as it was.", "The formation energy is relative to hcp Be and O₂ molecules.", "The gap in r²SCAN is typically 20 to 30% too narrow, by our tests."], "structure": {"cell": {"a": 2.691, "c": 4.37}, "sites": [["Be", "2b", "1/3", "2/3", 0], ["O", "2b", "1/3", "2/3", 0.3777]], "relaxed_in": "r²SCAN", "before_relaxation": {"source": "a measured one from the Crystallography Open Database", "space_group": "P6_3mc", "cell": {"a": 2.698, "c": 4.38}, "sites": [["Be", "2b", "1/3", "2/3", 0], ["O", "2b", "1/3", "2/3", 0.378]]}}, "values": {"formation_energy_eV_per_atom": -2.978, "energy_above_hull_meV_per_atom": 0, "cohesive_energy_eV_per_atom": 6.3, "band_gap_eV": 8.55, "gap_is_direct": true, "least_direct_gap_eV": 8.55, "density_g_per_cm3": 3.03, "volume_Å3_per_atom": 6.85, "magnetic_order": "none", "dimensions_of_bonding": 3, "is_polar": true, "nearest_neighbours_Å": {"Be–O": 1.64}, "neighbours": {"Be": "4 O (3 at 1.64 and 1 at 1.65 Å) [BeO₄ tetrahedron]", "O": "4 Be (3 at 1.64 and 1 at 1.65 Å)"}, "shortest_distances_of_other_pairs_Å": {"Be–Be": 2.68}, "lowest_mixture_of_other_formulas": [{"formula": "O2", "space_group": "C2/m", "share_of_atoms": 0.5, "formation_energy_eV_per_atom": -0.028, "structure_is_from": "the Materials Project"}, {"formula": "Be", "share_of_atoms": 0.5}], "energy_above_that_mixture_meV_per_atom": -2964}, "measured": ["Measured at an unlisted temperature: a = 2.698 Å and c = 4.380 Å (Wyckoff, Crystal Structures, volume 1, 1963; COD 9008861). The relaxed volume is 0.8% smaller. In the measured cell, the relaxed fractional coordinates put every atom within 0.01 Å of its measured place.", "The measured enthalpy of formation is −3.158 eV per atom, at room temperature, taken here to be of the form with space group P6_3mc (quoted by Friedrich et al., arXiv:1811.08952, 2018).", "The measured band gap is 10.6 eV, at an unstated temperature, taken here to be of the form with space group P6_3mc (quoted by McLeod et al., arXiv:0908.1581, 2009).", "The measured bulk modulus is 224.4 GPa, from the elastic constants (quoted by Toher et al., arXiv:1611.05714, 2016).", "The measured isotropic shear modulus is 168 GPa, from the elastic constants (quoted by Toher et al., arXiv:1611.05714, 2016).", "The measured isotropic Young's modulus is 386 GPa, fitted for zero porosity, by resonant vibration, on polycrystals (assessed by Munro, NISTIR 6853, 2002).", "The measured isotropic Poisson's ratio is 0.201, from the elastic constants (quoted by Toher et al., arXiv:1611.05714, 2016).", "The measured hardness is 13 GPa, a Vickers hardness (quoted by Zhao et al., arXiv:2305.19991, 2023).", "The measured heat capacity is 12.8 J/(K·mol of atoms), at 298 K, from a thermochemical table (quoted by the CRC Handbook of Chemistry and Physics, 2000).", "The measured standard entropy is 6.9 J/(K·mol of atoms), at 298 K, from a thermochemical table (quoted by the CRC Handbook of Chemistry and Physics, 2000).", "The measured linear thermal expansion is 5.65 × 10⁻⁶/K, at room temperature (quoted by Schick et al., arXiv:1701.03966, 2017).", "The measured linear thermal expansion is (7.3 ± 0.7) × 10⁻⁶/K, along c, from 293 to 793 K, by x-ray diffraction, on a powder (Bayer, Proceedings of the British Ceramic Society, 1973). Expansion usually quickens as a crystal warms, so a value that takes in higher temperatures tends to lie above the one at 300 K.", "The measured linear thermal expansion is (8.2 ± 0.8) × 10⁻⁶/K, in the basal plane, from 293 to 793 K, by x-ray diffraction, on a powder (Bayer, Proceedings of the British Ceramic Society, 1973). Expansion usually quickens as a crystal warms, so a value that takes in higher temperatures tends to lie above the one at 300 K.", "The measured thermal conductivity of the lattice is 370 W/(m K), at 300 K (quoted by Toher et al., arXiv:1407.7789, 2014).", "The measured static permittivity is 7.16, a mean over directions, by the two-terminal method (quoted by Shannon et al., American Mineralogist, 1992).", "The measured quadrupole coupling of its Be atoms is 0.0394 MHz, for ⁹Be, by nuclear magnetic resonance, on a single crystal (Thorland and co-authors).", "The measured isotropic chemical shift of its O atoms is 26 ppm, relative to liquid water (quoted by de Wijs et al., arXiv:1609.03770, 2016).", "The measured elastic constants are C₁₁ = 460.6 GPa, C₁₂ = 126.5 GPa, C₁₃ = 88.5 GPa, C₃₃ = 491.6 GPa and C₄₄ = 147.7 GPa, at room temperature, on a single crystal (quoted by Yousefpour and Bhattacharya, arXiv:2612.09144, 2026).", "The measured elastic constant C₆₆ is 167 GPa (quoted by Zhang et al., arXiv:cond-mat/0703333, 2007).", "A measured enthalpy of formation is usually for about 298 K, and from the elements in their standard states. It includes zero-point motion and the heat that the compound and its elements take up from 0 K, which a calculated formation energy leaves out.", "A measured gap includes the effects of vibrations and of spin–orbit coupling, which usually narrow it, and an optical one is lower again by the exciton's binding. Where the gap is indirect, a value that isn't said to be direct or indirect may be the lowest direct gap.", "Measured: band gap 10.6 eV (wurtzite).", "Measured: band gap 10.5 eV (300 K, average over anisotropy).", "Measured: band gap 10.6 eV.", "Measured: cohesive energy 1170 kJ/mol (enthalpy of atomization).", "Measured: cohesive energy 6.09 eV per atom.", "Measured: cohesive energy 283 kcal/mol (four-coordinate structure).", "Measured: density 3 g/cm³ (fiber).", "Measured: density 3.01 g/cm³ (theoretical density).", "Measured: formation enthalpy -145.4 kcal/mol, or -3.153 eV/atom (α, 298 K).", "Measured: formation enthalpy -609.4 kJ/mol, or -3.158 eV/atom (298 K).", "Measured: formation enthalpy -610.9 kJ/mol (hexagonal, 293 K).", "Measured: volume 6.90 Å³/atom (diffraction)."], "notes_on_the_results": {"notes": ["Through its 4 O, Be shares corners with 12 Be (Be–O–Be 109 to 110°).", "Another structure of this formula, one from the Materials Project in space group F-43m, lies 7 meV per atom above the crystal.", "The relaxed crystal is itself among the listed phases, one from the Materials Project, and the Materials Project or the COD lists a sample in its space group.", "No moments survive from a start with parallel spins.", "The band gap is direct, at Γ."]}, "run_times": {"relaxation_and_ground_state": ["r²SCAN single point, 2 runs (4 atoms): 3 s (486 k-points, spin-polarised) and 4 s (1,764 k-points) on 4 vCPUs (Intel Xeon).", "r²SCAN relaxation (4 atoms, 486 k-points, 5 steps): 5 s on 4 vCPUs (Intel Xeon Platinum 8488C).", "r²SCAN single point with band energies, 2 runs (4 atoms, 486 k-points): 3 s (bands at 3 k-points) and 6 s (bands at 174 k-points) on 4 vCPUs (Intel Xeon).", "Together these used 84 vCPU-seconds."]}}